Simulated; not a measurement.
{"material": "amorphous SiO₂/largely crystalline HfO₂ with an oxide layer of 50% Ga and 50% In, at 10.9×10¹⁴ cations/cm²", "family": "thinner and thicker dipole layers between amorphous silica and largely crystalline hafnia", "design": {"dopant": "In", "codopant": "Ga", "share": 50, "cations": 12}, "added_cations_1e14_per_cm2": {"Ga": 5.44, "In": 5.44}, "method": "Learned potentials made this structure. NEP89 quenched the two films, and PET-MAD relaxed them, and then, with every mass set to 25 u, melted the middle of the stack at 5000 K, held it at 3200 K for 4.5 ps, cooled it to 1400 K in 9 ps and then to 100 K, and relaxed it. r²SCAN at 500 eV (PAW, Γ point, dipole correction) then relaxed it for up to 12 steps, towards 0.12 eV/Å. Atoms tagged 0 stayed where the potentials put them, and those tagged 2 moved as one body. The undoped stacks' and crystalline oxides' values were calculated beforehand in the DFT code, with the same PAW files. A threshold shift is the vacuum step of a blank, which is the same stack with a layer of HfO₂, less this stack's. The blank's layer has as many cations as this one. What HSE06 adds to the blank is taken from a blank with eight. No cell was tested for whether bonds still join the silica to the hafnia.", "check_against_measurements": "At this dose the method failed its check. With La, Al and Y, mean shifts from the blank were 0.37 V off, where predicting no shift gives 0.29, though the three came out in the measured order. From the stack with no layer, which wasn't the check's zero, they were 0.20 V off. The measured values were interpolated or scaled from other doses, and the other elements and quantities are unchecked at this one. No measured shift was compared for Ga. No measured shift was compared for In.", "limits": "There is no silicon channel, gate metal or fixed charge, and the layer was put at the interface by hand. The potentials have no explicit long-range electrostatics. PET-MAD's energies favour large dipoles more than r²SCAN's do, so it probably exaggerates differences between layers. The slab's free faces can set its gap. The melt's height is fixed by an assumed volume for each oxide, which the added thickness mostly repeats.", "note": "This is one small glass. Its step scatters from glass to glass by 0.6 to 1.2 V, depending on the layer, so only the mean of many is a prediction. A state's shares are as the DFT code divides it among the atoms, and another division would give other shares.", "zero_of_the_shifts": "The blank only adds HfO₂ to HfO₂, which should shift nothing, yet its vacuum step lies 0.41 ± 0.05 V from that of the stack with no layer, for an unknown cause. So the zero of these shifts is unsure by about that much, and those from the blank were mostly more negative than the measured ones. This layer's mean shift is negative from the blank and positive from the stack with no layer, so the calculation doesn't show which way it moves a threshold.", "threshold_shift_of_all_cells_V": {"mean": -0.045, "standard_error": 0.074, "cells": 126, "mean_from_the_stack_with_no_layer": 0.359}, "r2SCAN": {"vacuum_step_hafnia_less_silica_eV": -0.38, "slab_gap_eV": 3.003, "highest_filled_state_shares": {"O": 0.95, "Si": 0.0, "Hf": 0.05, "In": 0.0, "Ga": 0.0}, "lowest_empty_state_shares": {"O": 0.57, "Si": 0.08, "Hf": 0.02, "In": 0.29, "Ga": 0.05}, "threshold_shift_V": -1.498, "largest_force_left_eV_per_angstrom": 0.049, "dopants": {"Ga": {"effective_coordination_number": 4.58, "oxygen_bond_angstrom": 1.903, "share_of_its_oxygens_on_Si": 0.43, "share_of_its_oxygens_on_Hf": 0.43}, "In": {"effective_coordination_number": 4.78, "oxygen_bond_angstrom": 2.131, "share_of_its_oxygens_on_Si": 0.44, "share_of_its_oxygens_on_Hf": 0.48}}, "Si_O_Si_bridges": 39, "oxygens_on_one_Si": 18, "O_O_bonds": 0}, "structure_from_the_learned_potentials": {"cell_angstrom": [10.5, 10.5, 30.0], "elements": "O O O O O O Si O O O O Si O Si O O O O O O Si Si O O O Si O O Si Si O O Si O O O Si Si O O O Si O Si O Si O O O O O Si Si Si O O Si Si O Si O Si O Si O O O Si O O O Si O O O Hf O O O Hf Hf Hf O O O Hf Hf O O O O O O O O O O O Hf O O Hf O Hf O Hf O O Hf Hf O O Hf O O Hf Hf Hf O O O O O Hf Hf Hf O O O O O O Hf O O O Hf Hf O O Hf Hf O O In O O O In O Ga O In O O O In Ga O Ga O O O Ga O O O In O O O In Ga Ga", "tags": "100011010110110101000100011010111101001101001011100110001101101100100010121122221211212212122221111112212112212121122112222121111212211211122212111111111111111111111111111111", "positions_angstrom": [[3.662, 9.74, 13.132], [0.661, 9.747, 8.39], [6.392, 0.08, 6.125], [7.056, 6.276, 8.014], [8.961, 0.646, 11.875], [6.655, 4.536, 10.073], [3.548, 4.322, 8.636], [0.469, 4.536, 17.237], [1.014, 5.761, 5.767], [1.317, 9.625, 10.808], [2.891, 2.724, 13.075], [2.032, 4.522, 6.066], [2.887, 8.123, 9.12], [6.863, 8.462, 9.874], [0.21, 8.219, 6.272], [8.79, 2.002, 9.649], [8.786, 9.761, 7.114], [3.647, 5.601, 9.655], [6.623, 9.384, 8.539], [3.448, 2.837, 9.284], [7.683, 5.137, 8.945], [3.924, 7.176, 10.002], [4.848, 4.446, 7.667], [6.923, 8.059, 6.189], [3.56, 4.6, 5.414], [9.813, 6.848, 9.589], [5.129, 6.365, 16.018], [0.083, 6.417, 8.178], [2.008, 9.494, 9.378], [8.781, 2.547, 8.139], [7.02, 9.004, 11.374], [4.243, 4.709, 14.33], [3.133, 8.239, 12.911], [3.585, 7.535, 11.528], [0.452, 0.403, 6.011], [5.217, 2.318, 14.331], [10.4, 6.648, 6.568], [6.131, 1.59, 6.692], [8.808, 5.681, 9.979], [9.241, 10.079, 15.464], [1.228, 3.154, 5.617], [4.341, 3.37, 13.428], [7.602, 1.926, 7.251], [0.953, 1.858, 6.578], [0.302, 7.085, 10.85], [5.069, 4.354, 6.06], [8.707, 8.168, 9.591], [5.54, 7.494, 9.821], [7.158, 2.479, 11.616], [2.431, 1.623, 7.187], [10.278, 2.245, 7.632], [1.748, 2.562, 14.256], [8.697, 2.104, 11.29], [3.51, 1.493, 8.379], [5.62, 2.829, 5.74], [5.017, 1.381, 7.846], [0.162, 7.35, 12.51], [6.629, 4.006, 11.658], [8.871, 6.285, 6.082], [3.863, 6.087, 15.046], [9.69, 3.218, 11.894], [7.275, 6.494, 6.423], [9.43, 8.438, 12.592], [7.712, 10.471, 15.726], [2.263, 4.556, 7.678], [8.531, 4.134, 8.007], [7.494, 4.798, 12.823], [10.399, 9.663, 6.944], [6.222, 5.468, 5.668], [3.064, 0.186, 9.189], [1.518, 8.018, 13.082], [7.186, 9.444, 7.004], [8.583, 3.612, 18.919], [3.966, 10.033, 24.574], [3.906, 8.669, 17.046], [9.194, 7.744, 20.458], [9.202, 2.386, 22.572], [7.462, 7.593, 24.528], [7.468, 10.036, 24.577], [5.713, 3.634, 24.156], [5.534, 2.314, 20.496], [7.464, 0.976, 23.051], [0.172, 1.984, 16.835], [7.42, 1.419, 20.83], [3.963, 2.34, 24.524], [1.983, 3.121, 17.385], [3.968, 6.22, 23.05], [9.215, 10.356, 22.763], [0.518, 6.452, 20.92], [3.962, 4.784, 24.582], [7.796, 9.156, 20.595], [2.208, 2.38, 22.571], [0.468, 4.78, 24.586], [9.21, 7.634, 22.571], [5.717, 10.357, 22.759], [3.942, 3.649, 20.844], [7.752, 6.232, 20.733], [0.734, 3.845, 14.269], [2.179, 2.657, 20.519], [3.826, 7.354, 14.069], [0.317, 3.725, 20.388], [5.717, 8.885, 24.149], [5.711, 2.384, 22.568], [4.214, 5.027, 19.381], [7.463, 4.785, 24.586], [9.3, 2.395, 20.395], [9.472, 6.301, 18.819], [0.458, 2.338, 24.527], [9.212, 3.635, 24.161], [4.107, 10.383, 18.363], [5.716, 5.104, 22.766], [3.894, 1.14, 20.834], [7.465, 6.224, 23.056], [9.297, 8.926, 18.516], [3.679, 6.441, 20.785], [2.218, 8.882, 24.149], [0.469, 6.218, 23.054], [5.774, 7.857, 17.329], [6.969, 4.164, 16.766], [2.224, 7.629, 22.564], [7.457, 2.342, 24.529], [3.972, 7.591, 24.522], [9.216, 5.108, 22.774], [0.585, 10.357, 19.091], [3.964, 0.971, 23.049], [2.149, 7.768, 20.463], [2.147, 1.548, 18.728], [7.622, 6.782, 17.152], [0.545, 1.21, 20.849], [0.473, 7.588, 24.521], [5.776, 1.23, 18.759], [2.216, 5.102, 22.764], [9.216, 8.887, 24.154], [9.061, 4.646, 15.146], [10.342, 6.016, 13.322], [0.466, 10.029, 24.58], [7.462, 5.377, 18.917], [7.462, 10.289, 19.1], [2.244, 4.318, 19.141], [2.213, 10.354, 22.76], [0.464, 0.97, 23.054], [2.214, 3.634, 24.156], [2.589, 9.471, 19.393], [5.717, 7.633, 22.564], [8.935, 3.164, 16.806], [5.602, 6.384, 18.67], [6.853, 10.152, 14.321], [2.641, 2.714, 15.609], [1.96, 7.869, 16.875], [1.125, 9.836, 17.094], [9.297, 7.537, 17.311], [1.073, 1.095, 14.262], [7.138, 5.628, 15.167], [0.393, 8.989, 20.537], [7.102, 9.553, 16.964], [2.406, 6.017, 15.782], [5.557, 2.566, 16.659], [0.448, 5.37, 15.468], [0.073, 7.165, 16.084], [0.314, 0.444, 15.791], [9.262, 0.906, 19.006], [7.533, 1.53, 16.217], [4.503, 0.691, 16.492], [9.413, 4.392, 13.239], [5.067, 3.879, 12.072], [1.776, 6.859, 18.687], [6.062, 4.088, 19.676], [4.756, 0.267, 14.454], [5.594, 9.186, 18.93], [4.069, 3.621, 17.713], [7.149, 7.474, 14.365], [9.813, 9.691, 10.893], [7.586, 8.681, 13.146], [0.585, 5.331, 19.234]]}, "structure_after_r2SCAN": {"cell_angstrom": [10.5, 10.5, 30.0], "elements": "O O O O O O Si O O O O Si O Si O O O O O O Si Si O O O Si O O Si Si O O Si O O O Si Si O O O Si O Si O Si O O O O O Si Si Si O O Si Si O Si O Si O Si O O O Si O O O Si O O O Hf O O O Hf Hf Hf O O O Hf Hf O O O O O O O O O O O Hf O O Hf O Hf O Hf O O Hf Hf O O Hf O O Hf Hf Hf O O O O O Hf Hf Hf O O O O O O Hf O O O Hf Hf O O Hf Hf O O In O O O In O Ga O In O O O In Ga O Ga O O O Ga O O O In O O O In Ga Ga", "tags": "100011010110110101000100011010111101001101001011100110001101101100100010121122221211212212122221111112212112212121122112222121111212211211122212111111111111111111111111111111", "positions_angstrom": [[3.418, 9.731, 12.878], [0.661, 9.747, 8.39], [6.392, 0.08, 6.125], [7.056, 6.276, 8.014], [8.858, 0.563, 11.848], [6.621, 4.459, 9.963], [3.548, 4.322, 8.636], [0.279, 4.282, 16.861], [1.014, 5.761, 5.767], [1.343, 9.581, 10.795], [2.664, 2.554, 12.652], [2.032, 4.522, 6.066], [2.885, 8.125, 9.026], [6.833, 8.43, 9.831], [0.21, 8.219, 6.272], [8.737, 1.827, 9.564], [8.786, 9.761, 7.114], [3.623, 5.593, 9.634], [6.623, 9.384, 8.539], [3.448, 2.837, 9.284], [7.683, 5.137, 8.945], [3.888, 7.168, 9.931], [4.848, 4.446, 7.667], [6.923, 8.059, 6.189], [3.56, 4.6, 5.414], [9.772, 6.846, 9.558], [4.933, 6.079, 15.675], [0.083, 6.417, 8.178], [2.016, 9.485, 9.352], [8.781, 2.547, 8.139], [6.923, 8.997, 11.306], [3.867, 4.671, 13.793], [2.954, 8.21, 12.771], [3.451, 7.468, 11.435], [0.452, 0.403, 6.011], [4.987, 2.271, 14.023], [10.4, 6.648, 6.568], [6.131, 1.59, 6.692], [8.778, 5.68, 9.996], [9.004, 9.897, 15.046], [1.228, 3.154, 5.617], [4.077, 3.248, 13.066], [7.602, 1.926, 7.251], [0.953, 1.858, 6.578], [0.29, 7.079, 10.78], [5.069, 4.354, 6.06], [8.665, 8.143, 9.562], [5.5, 7.468, 9.767], [7.006, 2.322, 11.45], [2.431, 1.623, 7.187], [10.278, 2.245, 7.632], [1.525, 2.347, 13.832], [8.557, 1.972, 11.176], [3.51, 1.493, 8.379], [5.62, 2.829, 5.74], [5.017, 1.381, 7.846], [0.039, 7.259, 12.425], [6.468, 3.845, 11.49], [8.871, 6.285, 6.082], [3.646, 5.953, 14.71], [9.515, 3.164, 11.65], [7.275, 6.494, 6.423], [9.309, 8.333, 12.483], [7.505, 10.309, 15.426], [2.263, 4.556, 7.678], [8.531, 4.134, 8.007], [7.283, 4.629, 12.685], [10.399, 9.663, 6.944], [6.222, 5.468, 5.668], [3.064, 0.186, 9.189], [1.361, 7.941, 13.038], [7.186, 9.444, 7.004], [8.333, 3.323, 18.539], [3.739, 9.637, 24.111], [3.685, 8.471, 16.694], [8.976, 7.41, 20.029], [8.976, 1.991, 22.11], [7.235, 7.197, 24.066], [7.241, 9.64, 24.114], [5.486, 3.238, 23.694], [5.314, 2.037, 20.064], [7.238, 0.58, 22.589], [-0.018, 1.767, 16.388], [7.197, 1.064, 20.377], [3.737, 1.944, 24.061], [1.798, 2.852, 16.948], [3.742, 5.825, 22.588], [8.988, 9.961, 22.3], [0.304, 6.093, 20.46], [3.736, 4.388, 24.119], [7.576, 8.806, 20.136], [1.982, 1.984, 22.108], [0.242, 4.384, 24.124], [8.983, 7.238, 22.108], [5.49, 9.962, 22.296], [3.706, 3.309, 20.396], [7.531, 5.893, 20.317], [0.542, 3.651, 13.934], [1.939, 2.345, 20.069], [3.668, 7.378, 13.956], [0.095, 3.379, 19.926], [5.491, 8.49, 23.686], [5.484, 1.988, 22.106], [3.98, 4.746, 18.955], [7.236, 4.389, 24.123], [9.079, 2.072, 19.955], [9.234, 5.988, 18.379], [0.232, 1.942, 24.064], [8.985, 3.239, 23.698], [3.841, 10.197, 18.042], [5.49, 4.709, 22.304], [3.71, 0.772, 20.297], [7.238, 5.828, 22.594], [9.178, 8.646, 18.112], [3.436, 6.112, 20.356], [1.992, 8.486, 23.686], [0.242, 5.822, 22.591], [5.531, 7.654, 16.985], [6.782, 3.984, 16.448], [1.998, 7.234, 22.102], [7.231, 1.946, 24.066], [3.745, 7.195, 24.059], [8.99, 4.712, 22.311], [0.329, 10.002, 18.681], [3.738, 0.576, 22.586], [1.914, 7.452, 20.03], [1.989, 1.276, 18.266], [7.374, 6.595, 16.816], [0.325, 0.864, 20.382], [0.247, 7.193, 24.058], [5.582, 1.035, 18.315], [1.99, 4.706, 22.301], [8.989, 8.491, 23.691], [8.88, 4.478, 14.88], [10.211, 5.874, 13.122], [0.24, 9.633, 24.117], [7.208, 5.103, 18.485], [7.228, 10.044, 18.728], [2.02, 4.024, 18.73], [1.986, 9.958, 22.298], [0.237, 0.574, 22.591], [1.988, 3.238, 23.694], [2.312, 9.17, 18.968], [5.491, 7.237, 22.102], [8.762, 2.952, 16.456], [5.348, 6.15, 18.287], [6.604, 10.033, 14.057], [2.449, 2.419, 15.165], [1.746, 7.696, 16.476], [0.922, 9.641, 16.644], [9.076, 7.27, 16.914], [0.8, 0.904, 13.787], [6.929, 5.434, 14.848], [0.165, 8.65, 20.165], [6.922, 9.364, 16.641], [2.192, 5.825, 15.434], [5.398, 2.371, 16.369], [0.294, 5.19, 15.148], [-0.135, 6.963, 15.706], [0.101, 0.232, 15.348], [9.043, 0.631, 18.537], [7.349, 1.364, 15.897], [4.282, 0.523, 16.181], [9.264, 4.262, 13.032], [4.887, 3.699, 11.738], [1.55, 6.582, 18.243], [5.815, 3.812, 19.239], [4.55, 0.214, 14.169], [5.351, 8.986, 18.568], [3.838, 3.436, 17.245], [6.992, 7.324, 14.146], [9.849, 9.667, 10.91], [7.461, 8.598, 13.027], [0.371, 5.035, 18.784]]}, "run_times": ["melt and quench of 2 cells with the learned potential PET-MAD, 64 runs (174 atoms): 2,272 to 5,808 s each on 4 vCPUs (AMD EPYC, Intel Xeon).", "r²SCAN relaxation, 127 runs (174 atoms): 98 to 1,355 s each on 16 vCPUs (AMD EPYC, Intel Xeon).", "HSE06 single point, 4 runs (174 atoms): 565 to 763 s each on 16 vCPUs (AMD EPYC)."]}